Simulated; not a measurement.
{"formula": "PtS", "space_group": "P4_2/m", "property": "point defect", "of": {"defect": "As on S's site"}, "method": {"name": "HSE06 supercell at one k-point, with the atoms held where r²SCAN left them after a search in PBEsol, and corrected for its size", "program": "VASP 6.6.1, with our DFT code for the band gap and the permittivities, and pydefect 0.10.1 for the correction", "known_error": "Only two deep acceptors' levels were checked, which were 0.06 and 0.13 eV deeper than measured."}, "notes": ["This method has missed carriers that trap themselves on low-spin Co in its oxides, so it may miss one on Pt here, and a level near a band edge may in truth be deeper.", "Only the nearest neighbours are listed, so longer bonds may be left out.", "The remaining notes are on the crystal's structure and ground state.", "A real form can lie above another if it is made at high pressure or temperature. DFT can also misrank two forms, as r²SCAN puts rutile above anatase, and hcp Co above bcc."], "caution": "Some of these results are doubtful; see the notes after them.", "structure": {"cell": {"a": 6.45, "c": 6.616}, "sites": [["Pt", "2c", 0, 0.5, 0], ["Pt", "2e", 0, 0, 0.25], ["Pt", "4j", 0.4709, 0.2556, 0], ["S", "8k", 0.1937, 0.3072, 0.2269]], "relaxed_in": "r²SCAN", "starting_structure": "a calculated one from the Materials Project"}, "values": {"host_band_gap_eV": 1.25, "stable_charges": null, "transition_levels": [{"charges": "+1/-1", "above_valence_band_eV": null, "below_conduction_band_eV": null}]}, "ground_state": {"method": "r²SCAN", "program": "our DFT code", "energy_above_hull_meV_per_atom": 36, "magnetic_order": "none"}, "notes_on_the_results": {"notes": ["Charges from +1 to −1 were calculated, in a supercell of 64 atoms whose images lie 11.3 Å apart. There, at one mean-value k-point, away from Γ, VASP relaxed seven defect structures with PBEsol, and then, with r²SCAN, the best at each charge that the defect held. A relaxation stops, often at its first step in the second functional, once it is predicted to gain under 4 meV more in the first or 8 meV in the second, and that gain is counted. One that runs out of steps may have up to 50 meV left. The size correction (after Kumagai and Oba) uses a static permittivity of 15.3 to 15.9 by axis, from our DFT code's perturbation theory with r²SCAN. That functional gives this crystal a direct gap of only 0.54 eV, so the permittivity is a rough one, from a coarse k-mesh that avoids the points of high symmetry.", "VASP then ran HSE06 on two of the defect's structures and on the perfect cell, with the atoms held. Those are the states that were stable in r²SCAN or might become so, and the hybrid hasn't tested any other charge. The valence-band top is the perfect cell's highest level, moved by r²SCAN's step from its k-point to the true top, and the gap of 1.3 eV is HSE06's by our DFT code. These values leave out spin–orbit coupling, which narrows the ground state's gap by 0.07 eV.", "The study in r²SCAN has these doubts. At a charge of +1, but for the move of the valence-band top to HSE06's, holes are bound hardly more deeply than in the perfect crystal, if at all, and may lie on the host. So that charge isn't counted. Whether a charge more positive than −1 is stable isn't known, since that turns on an energy that this method can't give. The hybrid ran only on its structures, so a level beside a charge of +1 isn't settled here either.", "As the Fermi level rises through the gap, the defect's charge seems to go from +1 to −1. (+1/−1) isn't settled, and came out 0.21 eV above the valence-band top and 1.05 eV below the conduction-band bottom. It takes more than one electron at once (negative U), and there the charge 0 lies 0.15 eV higher by a hydrogen-like estimate.", "Counting from the valence-band top, the study from r²SCAN's energies, in the same gap, has (+1/−1) at 0.40 eV. Not all of that study's levels are settled.", "At a charge of −1, it has 4 Pt at 2.37 to 2.41 Å, where S had 4 Pt at 2.32 to 2.36 Å. At a charge of +1, it has 4 Pt at 2.34 to 2.46 Å, where S had 4 Pt at 2.32 to 2.36 Å.", "The remaining notes are on the crystal's structure and ground state.", "The crystal lies 36 meV per atom above another structure of this formula, a measured one (COD 1011334) in space group P4_2/mmc.", "In r²SCAN, a gap as narrow as this crystal's is often half the real one, or less."]}, "run_times": {"this_property": ["Our DFT code, r²SCAN single point (16 atoms, 36 k-points): 6 s on 4 vCPUs (AMD EPYC).", "Our DFT code, HSE06 single point with band energies (16 atoms, 54 k-points, bands at 5 k-points): 1.7 min on 16 vCPUs (AMD EPYC).", "Our DFT code, r²SCAN single point with band energies (16 atoms, 5×5×5 k-mesh, bands at 4 k-points): 14 s on 4 vCPUs (AMD EPYC).", "Our DFT code, r²SCAN DFPT permittivity and Born charges with their ground state (16 atoms, 32 k-points): 2.5 min on 16 vCPUs (AMD EPYC).", "Our DFT code, r²SCAN DFPT Γ-point phonons with their ground state (16 atoms, 32 k-points): 10 min on 16 vCPUs (AMD EPYC).", "pydefect, finite-size charge corrections, 8 runs: 1 to 2 s each on 4 vCPUs (AMD EPYC), summing to 14 s.", "Its runs, timed or not, include those on the perfect crystal, and the semilocal search for the defect's structures."]}}